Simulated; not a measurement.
{"formula": "ZrTi3", "space_group": "Pmmn", "property": "orbital make-up of the electronic states", "method": {"name": "r²SCAN, with Löwdin's projections of the states", "program": "our DFT code", "known_error": "In our tests on 61 crystals, our DFT code and VASP agreed within 0.05 eV on a centre and 1 point on a share nine times in ten, but another choice of orbitals often changes a share by 10 to 60% of itself, and typically moves a centre by 0.1 eV, or by 0.3 for an early metal's d and 0.7 for a metal's p."}, "notes": ["Our DFT code projects the states on free atoms' orbitals, made orthogonal by Löwdin's method, and our own script averages over energy, so counts and shares are approximate.", "A shell's centre is the mean energy of the middle 80% of its filled states, over all its element's atoms, and its marks are the means around their 10% and 90% points. Its count includes its share of the bonds, so a formally empty shell has one too.", "Energies are from the Fermi level, and states are counted down to −17 eV. A shell may have gaps between its marks, so its centre is a mean and needn't be a level. Weight in a distant band can pull a mark far out, and the centre too.", "Densities of states are of both spins, and are converged to about 5%, except beside narrow peaks and in dips. Those at the Fermi level are averaged over about 0.1 eV, so beside a steep edge they take in its tail.", "The rest of the states lies in shells that aren't named, such as most elements' outer s, or in no orbital, as between the atoms. Most metals' empty p shells aren't projected on, so their neighbours' counts and shares take in part of that weight."], "structure": {"origin_choice": 2, "cell": {"a": 4.757, "b": 6.034, "c": 5.255}, "sites": [["Zr", "2a", 0.25, 0.25, 0.1554], ["Ti", "2b", 0.25, 0.75, 0.1892], ["Ti", "4e", 0.25, 0.004, 0.659]], "relaxed_in": "r²SCAN", "starting_structure": "a calculated one from the Open Quantum Materials Database"}, "values": {"filled_shells": {"Zr 4d": {"electrons_per_atom": 3.3, "centre_eV": -1.68, "lower_mark_eV": -2.9, "upper_mark_eV": -0.6}, "Ti 3d": {"electrons_per_atom": 2.9, "centre_eV": -1.34, "lower_mark_eV": -2.6, "upper_mark_eV": -0.4}}, "states_at_the_fermi_level_per_eV_per_atom": 0.94, "mean_states_per_eV_per_atom_in_ranges_from_the_fermi_level": {"−1.5 to 0 eV": 1.21, "−0.3 to 0 eV": 0.75, "0 to 0.3 eV": 1.4, "0 to 1.5 eV": 1.89}, "shares_at_the_fermi_level_percent": {"Ti 3d": 77, "Zr 4d": 13, "the rest": 10}, "states_at_the_fermi_level_per_eV_per_atom_of_its_element": {"Zr 4d": 0.49, "Ti 3d": 0.97}}, "ground_state": {"method": "r²SCAN", "program": "our DFT code", "energy_above_hull_meV_per_atom": 46, "magnetic_order": "none"}, "notes_on_the_results": {"notes": ["Within 1.5 eV of the Fermi level the density of states, per eV and atom and averaged over about 0.1 eV, is highest (2.30) at +1.25 eV. Within 1.5 eV of the Fermi level it is lowest (0.74) at −0.25 eV."]}, "run_times": {"this_property": ["Our DFT code, r²SCAN single point with density of states (8 atoms, 336 k-points, 2,002-point k-mesh for the density of states): 18 s on 16 vCPUs (AMD EPYC)."]}}